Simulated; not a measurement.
{"formula": "NdCoAsO", "space_group": "P4/nmm", "property": "magnetic moments under pressure", "method": {"name": "r²SCAN, from cells of slightly less and more volume with the shape and atoms relaxed, at 0 K", "program": "our DFT code", "known_error": "In our tests of r²SCAN on three strongly magnetic metals, the net moment's fall with pressure was within 12% of the measured one in two of them, but three times too small in YFe₂, and in 29 crystals whose d ln m/d ln V was 1 or more, another meta-GGA found no magnetic order in half, and typically differed by a factor of two in the rest; none of those tests used our PAW files with 4f in the core."}, "notes": ["The remaining notes are on the crystal's structure and ground state.", "Nd is calculated as trivalent, with its 4f electrons held in the core, so their moment and levels are left out. Its PAW file is pslibrary's, regenerated with an added f projector that was set by agreement with VASP.", "r²SCAN can give a metal moments that are too large, or that the real one lacks, and can choose the wrong order."], "caution": "The crystal's structure or ground state is in some doubt; see the notes after the results.", "values": {"log_moment_slope_with_log_volume": 0.53, "hydrostatic_bulk_modulus_GPa": 101}, "measured": ["Measured: bulk modulus 111.2 GPa (powder, 300 K, synchrotron XRD in a diamond anvil cell to 23.6 GPa)."], "structure": {"origin_choice": 2, "cell": {"a": 4.004, "c": 8.262}, "sites": [["Nd", "2c", 0.25, 0.25, 0.3554], ["Co", "2a", 0.75, 0.25, 0], ["As", "2c", 0.25, 0.25, 0.8601], ["O", "2b", 0.75, 0.25, 0.5]], "relaxed_in": "r²SCAN", "starting_structure": "a calculated one from the Materials Project"}, "ground_state": {"method": "r²SCAN", "program": "our DFT code", "energy_above_hull_meV_per_atom": 0, "magnetic_order_without_4f_moments": "ferromagnetic", "kind_of_order_is_decided_in_this_method": false}, "notes_on_the_results": {"notes": ["With 2% less and more volume (steps of 0.02 in ln V), and the shape and atoms relaxed, in the same magnetic order, the pressure changes by +2.11 and −1.92 GPa, which is a bulk modulus of 101 GPa. Each 1% of volume changes a by 0.22% and c by 0.55%.", "The integral of the spin density's size, which is 0.18 μB per atom, changes by −0.98% when squeezed and by +1.12% when stretched, so d ln m/d ln V is 0.53. The net moment changes by −0.003 and +0.004 μB per formula unit.", "The remaining notes are on the crystal's structure and ground state.", "The magnetic order is undecided, since the lowest states are too close to rank with confidence."]}, "run_times": {"this_property": ["Our DFT code, r²SCAN relaxation in a fixed cell, 5 runs (8 atoms, 648 k-points, spin-polarised): from 14 s (2 steps) to 32 s (3 steps) on 16 vCPUs, summing to 1.7 min."]}}